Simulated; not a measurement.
{"formula": "C3H4N8O4", "space_group": "P-1", "property": "spin–orbit splittings at the band edges", "method": {"name": "r²SCAN with spin–orbit coupling", "program": "dft", "known_error": "In our tests on 11 semiconductors with no atom heavier than tellurium, r²SCAN's split-off energies were typically 5% under the measured ones (in Carrier and Wei, arXiv:cond-mat/0403409), while its gaps are usually too narrow, and its spin splittings have had only one test against measurement (Sakano et al., arXiv:1205.3005)."}, "notes": ["The bands, and so the gap, were made self-consistent with spin–orbit coupling, with no atom moved.", "The crystal has an inversion, which with time reversal keeps every level twofold, so no band's spins are split.", "Coordinates of k are in the reciprocal axes of the conventional cell.", "The remaining notes are on the crystal's structure and ground state.", "In a crystal of molecules, the gap in r²SCAN+rVV10 was typically 35 to 45% narrower than by G₀W₀ in our tests."], "values": {"r²SCAN_gap_without_the_coupling_eV": 3.17, "r²SCAN_gap_with_the_coupling_eV": 3.17, "valence_top_at": "zone-boundary point k = (−0.5, 0.5, 0.5)", "conduction_bottom_at": "zone-boundary point k = (0.5, 0, −0.5)", "valence_spin_splitting_meV": 0, "valence_spin_splitting_coefficient_α_eV_Å": 0, "conduction_spin_splitting_meV": 0, "conduction_spin_splitting_coefficient_α_eV_Å": 0}, "structure": {"cell": {"a": 7.348, "b": 7.366, "c": 8.674, "alpha": 92.48, "beta": 103.45, "gamma": 119.6}, "sites": [["C", "2i", 0.1619, 0.4343, 0.22], ["C", "2i", 0.2675, 0.8189, 0.203], ["C", "2i", 0.337, 0.6603, 0.2496], ["H", "2i", 0.0403, 0.3869, 0.7953], ["H", "2i", 0.0145, 0.8711, 0.1721], ["H", "2i", 0.3742, 0.1207, 0.1726], ["H", "2i", 0.4255, 0.9505, 0.8019], ["O", "2i", 0.3431, 0.3372, 0.7583], ["O", "2i", 0.3655, 0.0864, 0.5271], ["O", "2i", 0.3885, 0.6223, 0.5257], ["O", "2i", 0.4529, 0.6732, 0.0205], ["N", "2i", 0.0045, 0.8985, 0.8265], ["N", "2i", 0.0395, 0.6318, 0.7702], ["N", "2i", 0.0644, 0.7617, 0.1879], ["N", "2i", 0.1399, 0.8415, 0.7998], ["N", "2i", 0.1887, 0.2722, 0.186], ["N", "2i", 0.4156, 0.0079, 0.1896], ["N", "2i", 0.4684, 0.7403, 0.4371], ["N", "2i", 0.4975, 0.3297, 0.8364]], "relaxed_in": "r²SCAN+rVV10", "starting_structure": "a measured one from the Crystallography Open Database"}, "ground_state": {"method": "r²SCAN+rVV10", "program": "dft", "energy_above_hull_meV_per_atom": 565, "magnetic_order": "none"}, "notes_on_the_results": {"notes": ["Without the coupling, neither edge is a threefold level that lies clear of the other bands, so no split-off energy is given.", "The remaining notes are on the crystal's structure and ground state.", "Its volume ends 5% smaller than in the measured structure from which it began. The calculation leaves out thermal and zero-point expansion."]}, "run_times": {"this_property": ["r²SCAN single point, 2 runs (38 atoms): 8 s (3×3×3 k-mesh) and 25 s (100 k-points) on 16 vCPUs (Intel Xeon).", "r²SCAN single point with band energies, 2 runs (38 atoms, 3×3×3 k-mesh): 12 s (bands at 29 k-points) and 14 s (bands at 106 k-points) on 16 vCPUs (Intel Xeon).", "r²SCAN+SOC single point with band energies (38 atoms, 3×3×3 k-mesh, with a search for the band edges over many further k-points): 35 s on 16 vCPUs (Intel Xeon).", "Together these used 25 vCPU-minutes."]}}